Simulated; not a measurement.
{"film": "amorphous silicon oxycarbide with 9% C and no H", "guest": "V", "method": "Plane-wave PAW DFT in our DFT code, at Γ, in fixed periodic cells with one added atom of the guest. Many starts were proposed by a learned potential, and r²SCAN found every structure here, with a cutoff of 330 eV, coarse grids and a held total spin. Energies are single points at those structures, with a free spin and the program's search for lower electronic states, in r²SCAN, r²SCAN+rVV10 and PBEsol at 570 eV, and in HSE06 and DD-PBE0 at 510 eV. (The cutoffs are smooth, and the program's warnings quote their upper ends, 10% higher.) Another method may prefer another site, spin or path than r²SCAN's. DD-PBE0 is PBE0 with 1/ε∞ of exact exchange, here 0.39. A full shell with a wide gap was tested for a magnetic state only in r²SCAN. There is no spin–orbit coupling, and no thermal or zero-point term. A cell's highest filled and lowest empty Kohn–Sham levels are given where they lie at the guest, shifted for its images, which can put them outside the gap.", "cells": "The film is modelled by 5 periodic cells, with no surface, which were chosen from 12 for a low energy and a wide gap. Each was built from chosen groups, with no dangling bond, by Wooten, Winer and Weaire's bond switching on our own rough springs, at a chosen 2.3 g/cm³, so its chemistry is assumed, and a deposited film has more defects. The learned potential PET-MAD-S 1.6 then relaxed each, with or without a brief anneal, and kept whichever of 50 or more local disturbances lowered it, and r²SCAN+rVV10 relaxed it to zero stress. This record uses 3 of them.", "check_against_measurements": "We found no measured energy of solution or charge level to check these against. Ten ions' bonds in silica, two silicate glasses and As₂Se₃ were a mean of 3.7% from those in X-ray absorption, and mostly too long, which missed our mark of 3%. The measured ions have compensating charges nearby, which these lack, and six are in a glass of another composition.", "known_errors": "Cells scatter by a median 0.14 eV, and in 10 trials another seed's first search moved the stablest energy by a mean of 0.15 eV (each about 6% of a typical one), and at worst by 0.65 eV. In cells four times as large, 9 energies at charge +1 moved by a mean of 0.02 eV (about 1%), 16 at +2 by 0.10 eV (2%), and 10 at higher charges by 0.25 eV (5%), and at worst by 0.53 eV. About a tenth of charged sites have a potential that is centred away from the guest, and can be further off. VASP's r²SCAN, at the same structures, differed from 21 energies of solution by a mean of 0.04 eV (1.5%). A search twice as hard found a site over 0.1 eV lower for 16 of 81 charges, and ended that much higher for 3. Real films have rarer and deeper sites, and other defects, than a few small cells do, and their density may differ.", "film_alone": {"atoms_in_a_cell": {"Si": 42, "C": 10, "O": 64}, "density_g_per_cm3": 2.38, "r²SCAN_permittivity_at_Γ_as_a_median_of_three_cells": {"static": 4.67, "optical": 2.57}, "gap_at_Γ_eV": {"r²SCAN": 5.34, "r²SCAN+rVV10": 5.29, "PBEsol": 4.69, "HSE06": 6.15, "DD-PBE0": 8.11}}, "definitions": "An energy of solution is that of moving one atom from its own crystal (bcc V, relaxed in each semilocal method on a dense mesh), or from the vacuum, to the lowest site found in a cell. Any electrons go to or from the middle of that method's gap. A real contact sets another Fermi level, and each eV higher adds the charge × 1 eV, so a negative energy needn't mean that the metal dissolves. A charge is the whole cell's, and needn't be the guest's oxidation state. Its images are corrected by Kumagai and Oba's scheme. Charges from 0 to +3 were tried. A learned potential relaxed over 100 starts in a cell, in its voids and its bonds, and at each charge r²SCAN relaxed the lowest few and some others. The guest replaces no atom, so a slow reaction with the film could end lower. A charge has values only if r²SCAN leaves no loose electron, hole or spin in the film in at least half of the cells, though the film's own bonds may take up or give a pair of electrons. A level under 0 or over the gap lies in a band. Two of the film's atoms count as bonded up to 0.33 Å over their covalent radii's sum, unless both are Si, Ge, B or P and they share two or more N, O or C neighbours. A bond is listed as broken or made only if their distance also changes by over 0.5 Å, and a metal's contacts with metals, Si or Ge aren't listed.", "stablest_charge_at_mid-gap": {"r²SCAN": "0", "r²SCAN+rVV10": "0", "PBEsol": "0", "HSE06": "0", "DD-PBE0": "0"}, "its_mean_energy_of_solution_eV": {"from_its_crystal": {"r²SCAN": 1.21, "r²SCAN+rVV10": 1.19, "PBEsol": 2.3}, "from_the_free_atom": {"r²SCAN": -3.44, "r²SCAN+rVV10": -3.73, "PBEsol": -3.68, "HSE06": -3.13, "DD-PBE0": -3.13}}, "references'_moments_μB": {"the_free_atom": 5.0}, "mean_charge_levels_over_the_valence_edge_eV": {"r²SCAN": {"+3/+2": 0.46, "+2/+1": 2.18, "+1/0": 2.28}, "r²SCAN+rVV10": {"+3/+2": 0.43, "+2/+1": 2.21, "+1/0": 2.28}, "PBEsol": {"+3/+2": 0.42, "+2/+1": 1.54, "+1/0": 2.28}, "HSE06": {"+3/+2": 0.88, "+2/0": 2.81}, "DD-PBE0": {"+3/+2": 1.74, "+2/0": 3.97}}, "methods_agree_on": {"the_stablest_charge": true, "the_sign_from_its_crystal": true, "the_sign_from_the_free_atom": true}, "by_charge": {"0": {"mean_from_its_crystal_eV": {"r²SCAN": 1.21, "r²SCAN+rVV10": 1.19, "PBEsol": 2.3}, "mean_from_the_free_atom_eV": {"r²SCAN": -3.44, "r²SCAN+rVV10": -3.73, "PBEsol": -3.68, "HSE06": -3.13, "DD-PBE0": -3.13}, "r²SCAN_lowest_sites": {"cell 1": {"from_its_crystal_eV": 1.3, "film's_bonds_changed": {"broken": {"Si–O": 1}}, "neighbours_Å": "O 1.83, O 2.15, Si 2.52", "guest's_Bader_charge_e": 1.21, "cell's_moment_μB": 3.0, "guest's_Hirshfeld_moment_μB": 2.79, "highest_filled_level": {"over_the_film's_valence_edge_eV": 2.54, "share_on_the_guest": 0.82}, "lowest_empty_level": {"over_the_film's_valence_edge_eV": 4.3, "share_on_the_guest": 0.78}, "atoms_within_3.6_Å_of_the_guest_xyz": "O 1.54 0.52 0.85; O -1.06 1.20 -1.43; Si -1.33 -0.36 2.11; Si -1.42 2.72 -0.73; Si 2.23 0.28 2.28; O -2.23 2.24 0.58; Si -1.88 0.50 -2.70; O -0.01 3.34 -0.25; O -2.93 -0.65 1.89"}, "cell 2": {"from_its_crystal_eV": 1.78, "film's_bonds_changed": {"broken": {"Si–O": 1}}, "neighbours_Å": "O 1.84, O 2.16, Si 2.45", "guest's_Bader_charge_e": 1.22, "cell's_moment_μB": 3.0, "guest's_Hirshfeld_moment_μB": 2.79, "highest_filled_level": {"over_the_film's_valence_edge_eV": 2.63, "share_on_the_guest": 0.84}, "lowest_empty_level": {"over_the_film's_valence_edge_eV": 4.67, "share_on_the_guest": 0.73}, "atoms_within_3.6_Å_of_the_guest_xyz": "O -1.26 0.53 1.24; O 1.20 1.56 -0.88; Si -1.16 -0.63 -2.06; O 0.44 -0.94 -2.63; Si -2.50 1.44 0.83; O -2.36 2.10 -0.66; Si 2.30 1.16 -2.10; Si 0.61 3.12 -1.03; O 2.93 -0.27 -1.75; O -0.22 3.52 0.26"}, "cell 3": {"film's_bonds_changed": {"broken": {"Si–C": 2}}, "neighbours_Å": "O 2.13, C 2.18, O 2.21, C 2.22", "guest's_Bader_charge_e": 1.35, "cell's_moment_μB": 3.0, "guest's_Hirshfeld_moment_μB": 2.71, "highest_filled_level": {"over_the_film's_valence_edge_eV": 2.58, "share_on_the_guest": 0.84}, "lowest_empty_level": {"over_the_film's_valence_edge_eV": 4.11, "share_on_the_guest": 0.77}}}}, "+1": {"mean_from_its_crystal_eV": {"r²SCAN": 1.6, "r²SCAN+rVV10": 1.55, "PBEsol": 2.36}, "mean_from_the_free_atom_eV": {"r²SCAN": -3.05, "r²SCAN+rVV10": -3.36, "PBEsol": -3.62, "HSE06": -2.75, "DD-PBE0": -2.67}, "r²SCAN_lowest_sites": {"cell 1": {"from_its_crystal_eV": 1.67, "charge_correction_in_that_eV": 0.37, "film's_bonds_changed": {"broken": {"Si–O": 1}}, "neighbours_Å": "O 1.75, O 2.06, O 2.16, Si 2.46", "guest's_Bader_charge_e": 1.49, "cell's_moment_μB": 2.0, "guest's_Hirshfeld_moment_μB": 1.98, "highest_filled_level": {"over_the_film's_valence_edge_eV": 0.38, "share_on_the_guest": 0.8}, "lowest_empty_level": {"over_the_film's_valence_edge_eV": 2.18, "share_on_the_guest": 0.77}}, "cell 2": {"from_its_crystal_eV": 1.99, "charge_correction_in_that_eV": 0.34, "film's_bonds_changed": {"broken": {"Si–C": 1, "Si–O": 1}}, "neighbours_Å": "O 1.82, C 2.10, O 2.11, O 2.16, O 2.22, O 2.30", "guest's_Bader_charge_e": 1.78, "cell's_moment_μB": 2.0, "guest's_Hirshfeld_moment_μB": 1.84, "highest_filled_level": {"over_the_film's_valence_edge_eV": 1.0, "share_on_the_guest": 0.72}, "lowest_empty_level": {"over_the_film's_valence_edge_eV": 2.33, "share_on_the_guest": 0.67}}, "cell 3": {"charge_correction_in_that_eV": 0.38, "film's_bonds_changed": {"broken": {"Si–C": 2}}, "neighbours_Å": "O 2.08, C 2.09, C 2.15, O 2.23, O 2.53", "guest's_Bader_charge_e": 1.66, "cell's_moment_μB": 2.0, "guest's_Hirshfeld_moment_μB": 1.95, "highest_filled_level": {"over_the_film's_valence_edge_eV": 0.21, "share_on_the_guest": 0.69}, "lowest_empty_level": {"over_the_film's_valence_edge_eV": 1.52, "share_on_the_guest": 0.83}}}}, "+2": {"mean_from_its_crystal_eV": {"r²SCAN": 2.09, "r²SCAN+rVV10": 1.99, "PBEsol": 3.17}, "mean_from_the_free_atom_eV": {"r²SCAN": -2.56, "r²SCAN+rVV10": -2.93, "PBEsol": -2.81, "HSE06": -2.6, "DD-PBE0": -2.96}, "r²SCAN_lowest_sites": {"cell 1": {"from_its_crystal_eV": 1.97, "charge_correction_in_that_eV": 1.41, "film's_bonds_changed": "none", "neighbours_Å": "O 2.19, O 2.20, O 2.22, O 2.22, O 2.53, O 2.55", "guest's_Bader_charge_e": 1.59, "cell's_moment_μB": 3.0, "guest's_Hirshfeld_moment_μB": 2.77, "highest_filled_level": {"over_the_film's_valence_edge_eV": -0.28, "share_on_the_guest": 0.87}, "lowest_empty_level": {"over_the_film's_valence_edge_eV": 2.23, "share_on_the_guest": 0.85}}, "cell 2": {"from_its_crystal_eV": 2.5, "charge_correction_in_that_eV": 1.33, "film's_bonds_changed": "none", "neighbours_Å": "O 2.10, O 2.14, O 2.16, O 2.17, O 2.43", "guest's_Bader_charge_e": 1.57, "cell's_moment_μB": 3.0, "guest's_Hirshfeld_moment_μB": 2.74, "highest_filled_level": {"over_the_film's_valence_edge_eV": -0.34, "share_on_the_guest": 0.86}, "lowest_empty_level": {"over_the_film's_valence_edge_eV": 1.91, "share_on_the_guest": 0.84}}}}, "+3": {"mean_from_its_crystal_eV": {"r²SCAN": 4.3, "r²SCAN+rVV10": 4.2, "PBEsol": 5.1}, "mean_from_the_free_atom_eV": {"r²SCAN": -0.35, "r²SCAN+rVV10": -0.71, "PBEsol": -0.88, "HSE06": -0.41, "DD-PBE0": -0.65}, "r²SCAN_lowest_sites": {"cell 1": {"from_its_crystal_eV": 4.93, "charge_correction_in_that_eV": 2.84, "film's_bonds_changed": {"broken": {"Si–O": 1}, "made": {"Si–O": 1}}, "neighbours_Å": "O 1.78, O 1.99, O 2.03, O 2.05, O 2.19", "guest's_Bader_charge_e": 1.89, "cell's_moment_μB": 2.0, "guest's_Hirshfeld_moment_μB": 1.82, "highest_filled_level": {"over_the_film's_valence_edge_eV": -1.59, "share_on_the_guest": 0.77}, "lowest_empty_level": {"over_the_film's_valence_edge_eV": 0.23, "share_on_the_guest": 0.74}, "atoms_within_3.6_Å_of_the_guest_xyz": "O -0.29 0.12 -1.75; O -0.98 -1.48 0.90; O 1.77 0.96 0.25; O 1.19 -1.67 -0.06; O -1.61 1.48 -0.09; Si -1.12 1.55 -1.71; Si 0.44 -2.19 1.34; Si 1.39 2.59 -0.04; O 1.04 -1.42 2.60; O -2.25 0.11 2.35; C 0.21 2.90 -1.52; Si -2.25 -1.43 1.99; Si 3.40 0.27 0.24; O 0.74 3.13 1.33; Si 2.50 -2.36 -0.93"}, "cell 2": {"from_its_crystal_eV": 5.08, "charge_correction_in_that_eV": 2.55, "film's_bonds_changed": {"broken": {"Si–O": 2}, "made": {"Si–O": 1}}, "neighbours_Å": "O 1.76, O 2.09, O 2.12, O 2.13, O 2.29", "guest's_Bader_charge_e": 1.9, "cell's_moment_μB": 2.0, "guest's_Hirshfeld_moment_μB": 1.89, "highest_filled_level": {"over_the_film's_valence_edge_eV": -1.96, "share_on_the_guest": 0.62}, "lowest_empty_level": {"over_the_film's_valence_edge_eV": -0.38, "share_on_the_guest": 0.76}}, "cell 3": {"charge_correction_in_that_eV": 1.99, "film's_bonds_changed": {"broken": {"Si–O": 1, "Si–C": 1}, "made": {"Si–O": 2}}, "neighbours_Å": "O 1.91, O 2.23, O 2.29, O 2.35, O 2.46", "guest's_Bader_charge_e": 1.58, "cell's_moment_μB": 4.0, "guest's_Hirshfeld_moment_μB": 2.74, "highest_filled_level": {"over_the_film's_valence_edge_eV": 0.36, "share_on_the_guest": 0.84}, "atoms_within_3.6_Å_of_the_guest_xyz": "O -1.39 -1.31 -0.10; O -1.10 1.00 -1.65; O 0.55 -0.70 -2.11; O 0.75 -1.79 1.32; O 0.60 2.30 0.63; Si -0.83 -0.13 -2.82; O -0.69 -0.27 2.87; Si -2.87 -1.65 0.20; Si 0.17 -1.69 2.87; O 1.54 -2.84 -0.89; O 2.01 1.02 2.51; Si 1.59 -1.98 -2.23; Si 2.02 2.31 1.53; Si 1.66 -3.04 0.71; O -1.89 -1.32 -2.72"}}}}, "doubts": ["Some of these results are doubtful; see the notes after them."], "notes_on_the_results": {"doubts": ["No lower charge than the stablest was tried.", "At charge +3 in cell 3, in PBEsol, a hole lies in the film, or in a new bond between its anions.", "At charge +3 in cell 3, in r²SCAN, r²SCAN+rVV10, HSE06 and DD-PBE0, much of the spin lies in the film, away from the guest.", "At charge +3 in cell 3, the state in r²SCAN, r²SCAN+rVV10, HSE06 and DD-PBE0 has a moment of about 4 μB, but the structure was found with 2.", "At charge +3, the cells' sites rank quite differently in PBEsol than in r²SCAN, so the mean there is probably too high, and its levels unsure."]}, "run_times": ["the guest's starting places, by geometry alone, 3 runs: 9 to 12 s each on 4 vCPUs (AMD EPYC 9755).", "relaxations with a learned potential, and not DFT, 24 runs (117 atoms): 4 to 21 s each on one shared H100.", "relaxations at each charge, in r²SCAN at the searches' cutoff, in our DFT code, 3 runs (117 atoms): 195 to 217 s each on one H100.", "single points in r²SCAN, then r²SCAN+rVV10, then PBEsol, with the search for lower states, in our DFT code, 15 runs (116 to 117 atoms): 46 to 588 s each on 8 vCPUs (AMD EPYC, AMD EPYC 9755).", "single points in HSE06, then DD-PBE0, with the search for lower states, in our DFT code, 3 runs (116 atoms): 15 to 24 s each on one H200.", "single points in HSE06, then DD-PBE0, with the search for lower states, in our DFT code, 12 runs (117 atoms): 38 to 65 s each on one H100.", "relaxations of the film with the guest taken out, in r²SCAN at the searches' cutoff, in our DFT code, 3 runs (116 atoms): 223 to 754 s each on 4 vCPUs (AMD EPYC 9755).", "single points in r²SCAN, with the search for lower states, in our DFT code, 2 runs (116 atoms): 230 to 363 s each on 8 vCPUs (AMD EPYC 9755).", "the free atom in r²SCAN, in our DFT code (1 atoms): 92 s on 8 vCPUs (AMD EPYC).", "the free atom in r²SCAN+rVV10, in our DFT code (1 atoms): 97 s on 8 vCPUs (AMD EPYC).", "the free atom in PBEsol, in our DFT code (1 atoms): 85 s on 8 vCPUs (AMD EPYC).", "the free atom in HSE06, in our DFT code (1 atoms): 114 s on 8 vCPUs (AMD EPYC).", "the free atom in DD-PBE0, in our DFT code (1 atoms): 369 s on 8 vCPUs (AMD EPYC 9755).", "the guest's own crystal, relaxed in r²SCAN, in our DFT code (1 atoms): 15 s on 8 vCPUs (AMD EPYC).", "the guest's own crystal, relaxed in r²SCAN+rVV10, in our DFT code (1 atoms): 14 s on 8 vCPUs (AMD EPYC).", "the guest's own crystal, relaxed in PBEsol, in our DFT code (1 atoms): 9 s on 8 vCPUs (AMD EPYC)."]}